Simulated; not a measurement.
{"formula": "Ni4Rh", "space_group": "I4/mmm", "property": "orbital make-up of the electronic states", "method": {"name": "r²SCAN, with Löwdin's projections of the states", "program": "our DFT code", "known_error": "In our tests on 61 crystals, our DFT code and VASP agreed within 0.05 eV on a centre and 1 point on a share nine times in ten, but another choice of orbitals often changes a share by 10 to 60% of itself, and typically moves a centre by 0.1 eV, or by 0.3 for an early metal's d and 0.7 for a metal's p."}, "notes": ["Our DFT code projects the states on free atoms' orbitals, made orthogonal by Löwdin's method, and our own script averages over energy, so counts and shares are approximate.", "A shell's centre is the mean energy of the middle 80% of its filled states, over all its element's atoms, and its marks are the means around their 10% and 90% points. Its count includes its share of the bonds, so a formally empty shell has one too.", "Energies are from the Fermi level, and states are counted down to −12 eV. A shell may have gaps between its marks, so its centre is a mean and needn't be a level. Weight in a distant band can pull a mark far out, and the centre too.", "Densities of states are of both spins, and are converged to about 5%, except beside narrow peaks and in dips. Those at the Fermi level are averaged over about 0.1 eV, so beside a steep edge they take in its tail.", "The rest of the states lies in shells that aren't named, such as most elements' outer s, or in no orbital, as between the atoms. Most metals' empty p shells aren't projected on, so their neighbours' counts and shares take in part of that weight.", "The remaining notes are on the crystal's structure and ground state.", "r²SCAN can give a metal moments that are too large, or that the real one lacks, and can choose the wrong order."], "caution": "The crystal's structure or ground state is in some doubt; see the notes after the results.", "structure": {"cell": {"a": 2.545, "c": 17.491}, "sites": [["Ni", "4e", 0, 0, 0.2025], ["Ni", "4e", 0, 0, 0.394], ["Rh", "2a", 0, 0, 0]], "relaxed_in": "r²SCAN", "starting_structure": "a calculated one from the Alexandria database"}, "values": {"filled_shells": {"Ni 3d": {"electrons_per_atom": 8.8, "centre_eV": -2.34, "lower_mark_eV": -4.3, "upper_mark_eV": -0.8}, "Rh 4d": {"electrons_per_atom": 8.3, "centre_eV": -3.25, "lower_mark_eV": -5.6, "upper_mark_eV": -0.7}}, "states_at_the_fermi_level_per_eV_per_atom": 1.11, "mean_states_per_eV_per_atom_in_ranges_from_the_fermi_level": {"−1.5 to 0 eV": 1.71, "−0.3 to 0 eV": 0.96, "0 to 0.3 eV": 1.34, "0 to 1.5 eV": 0.75}, "shares_at_the_fermi_level_percent": {"Ni 3d": 78, "Rh 4d": 15, "the rest": 7}, "states_at_the_fermi_level_per_eV_per_atom_of_its_element": {"Ni 3d": 1.08, "Rh 4d": 0.82}}, "ground_state": {"method": "r²SCAN", "program": "our DFT code", "energy_above_hull_meV_per_atom": 30, "magnetic_order": "ferromagnetic"}, "notes_on_the_results": {"notes": ["Within 1.5 eV of the Fermi level the density of states, per eV and atom and averaged over about 0.1 eV, is highest (2.78) at −1.30 eV. Within 1.5 eV of the Fermi level it is lowest (0.30) at the upper end of that range.", "The remaining notes are on the crystal's structure and ground state.", "The crystal lies 30 meV per atom above another structure of this formula, one from Alexandria in space group I4/m.", "The ground state leaves out spin–orbit coupling, which is strong on Rh, and can change or remove the moments, and with them the order and any gap."]}, "run_times": {"this_property": ["Our DFT code, r²SCAN single point with density of states (5 atoms, 14×14×14 k-mesh, 26×26×26 k-mesh for the density of states, spin-polarised): 75 s on 16 vCPUs (Intel Xeon)."]}}